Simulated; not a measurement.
{"series": "Responses to fields and strains: ZrO2 with 2 N on anion sites and 2 X on anion sites, in a cell of 32 formula units, stress-free", "what_changes": "the element X", "about": "These values are gathered from the members' own records, and the series may have further members that aren't given here. A pair of members is compared in the methods that have both. The methods disagree on it if two put it in opposite orders, each by more than any stated margin, and it's otherwise too close to tell if one is within that margin. Signs are counted likewise. A percentage is null where the mean size is within the margin. Agreement between methods doesn't show that they're right.", "quantities": [{"quantity": "the polar phase's mean static permittivity", "methods_and_checks": ["DFT, for one domain at 0 K, from structures that the learned potential PET-MAD proposed. Each functional has its own relaxations. Against measurements, the static permittivity of stress-free cells in r²SCAN+rVV10 had errors of −31 to +145% (8 values) in HfO2 and its alloys and −11 to +27% (6 values) in ZrO2 and its alloys."], "members": [{"member": "F", "r²SCAN+rVV10": 24.5, "r²SCAN": 25.2, "PBEsol": 25.8, "LDA": 24.0, "HSE06": 24.2}, {"member": "Cl", "r²SCAN+rVV10": 25.8, "r²SCAN": 26.8, "PBEsol": 27.1, "LDA": 25.1, "HSE06": 25.7}, {"member": "H", "r²SCAN+rVV10": 24.9, "r²SCAN": 25.7, "PBEsol": 26.1, "LDA": 24.4, "HSE06": 24.6}], "agreement": {"margin": 0.3, "all methods": {"on_each_member's_sign": {"agree": 3, "disagree": 0}, "on_each_pair's_order": {"agree": 2, "disagree": 0, "too_close_to_tell": 1}}, "r²SCAN against r²SCAN+rVV10": {"on_each_member's_sign": {"agree": 3, "disagree": 0}, "on_each_pair's_order": {"agree": 3, "disagree": 0}, "mean_difference": 0.833, "mean_absolute_difference_as_percent_of_the_mean_size": 3.3, "mean_absolute_difference_in_changes_between_members_as_percent_of_their_mean_size": 23.1}, "PBEsol against r²SCAN+rVV10": {"on_each_member's_sign": {"agree": 3, "disagree": 0}, "on_each_pair's_order": {"agree": 2, "disagree": 0, "too_close_to_tell": 1}, "mean_difference": 1.27, "mean_absolute_difference_as_percent_of_the_mean_size": 5.1, "mean_absolute_difference_in_changes_between_members_as_percent_of_their_mean_size": 7.7}, "LDA against r²SCAN+rVV10": {"on_each_member's_sign": {"agree": 3, "disagree": 0}, "on_each_pair's_order": {"agree": 3, "disagree": 0}, "mean_difference": -0.567, "mean_absolute_difference_as_percent_of_the_mean_size": 2.3, "mean_absolute_difference_in_changes_between_members_as_percent_of_their_mean_size": 15.4}, "HSE06 against r²SCAN+rVV10": {"on_each_member's_sign": {"agree": 3, "disagree": 0}, "on_each_pair's_order": {"agree": 3, "disagree": 0}, "mean_difference": -0.233, "mean_absolute_difference_as_percent_of_the_mean_size": 0.9, "mean_absolute_difference_in_changes_between_members_as_percent_of_their_mean_size": 15.4}}}, {"quantity": "the polar phase's e33, in C/m²", "methods_and_checks": ["DFT, for one domain at 0 K, from structures that the learned potential PET-MAD proposed. Each functional has its own relaxations. Signs are for an axis along the polarisation, as counted from the fluorite structure. This quantity wasn't checked against measurements in HfO2 or ZrO2."], "members": [{"member": "F", "r²SCAN+rVV10": -1.34, "r²SCAN": -1.18, "PBEsol": -1.25, "LDA": -1.45, "HSE06": -1.13}, {"member": "Cl", "r²SCAN+rVV10": -1.57, "r²SCAN": -1.44, "PBEsol": -1.48, "LDA": -1.68, "HSE06": -1.42}, {"member": "H", "r²SCAN+rVV10": -1.23, "r²SCAN": -1.05, "PBEsol": -1.18, "LDA": -1.38, "HSE06": -1.0}], "agreement": {"margin": 0.015, "all methods": {"on_each_member's_sign": {"agree": 3, "disagree": 0}, "on_each_pair's_order": {"agree": 3, "disagree": 0}}, "r²SCAN against r²SCAN+rVV10": {"on_each_member's_sign": {"agree": 3, "disagree": 0}, "on_each_pair's_order": {"agree": 3, "disagree": 0}, "mean_difference": 0.157, "mean_absolute_difference_as_percent_of_the_mean_size": 11.4, "mean_absolute_difference_in_changes_between_members_as_percent_of_their_mean_size": 14.7}, "PBEsol against r²SCAN+rVV10": {"on_each_member's_sign": {"agree": 3, "disagree": 0}, "on_each_pair's_order": {"agree": 3, "disagree": 0}, "mean_difference": 0.0767, "mean_absolute_difference_as_percent_of_the_mean_size": 5.6, "mean_absolute_difference_in_changes_between_members_as_percent_of_their_mean_size": 11.8}, "LDA against r²SCAN+rVV10": {"on_each_member's_sign": {"agree": 3, "disagree": 0}, "on_each_pair's_order": {"agree": 3, "disagree": 0}, "mean_difference": -0.123, "mean_absolute_difference_as_percent_of_the_mean_size": 8.9, "mean_absolute_difference_in_changes_between_members_as_percent_of_their_mean_size": 11.8}, "HSE06 against r²SCAN+rVV10": {"on_each_member's_sign": {"agree": 3, "disagree": 0}, "on_each_pair's_order": {"agree": 3, "disagree": 0}, "mean_difference": 0.197, "mean_absolute_difference_as_percent_of_the_mean_size": 14.3, "mean_absolute_difference_in_changes_between_members_as_percent_of_their_mean_size": 23.5}}}, {"quantity": "the polar phase's d33 with its plane clamped, in pm/V", "methods_and_checks": ["DFT, for one domain at 0 K, from structures that the learned potential PET-MAD proposed. Each functional has its own relaxations. Signs are for an axis along the polarisation, as counted from the fluorite structure. This quantity wasn't checked against measurements in HfO2 or ZrO2."], "members": [{"member": "F", "r²SCAN+rVV10": -3.48, "r²SCAN": -3.06, "PBEsol": -3.35, "LDA": -3.74, "HSE06": -2.82}, {"member": "Cl", "r²SCAN+rVV10": -4.38, "r²SCAN": -3.99, "PBEsol": -4.26, "LDA": -4.68, "HSE06": -3.8}, {"member": "H", "r²SCAN+rVV10": -3.19, "r²SCAN": -2.72, "PBEsol": -3.16, "LDA": -3.58, "HSE06": -2.48}], "agreement": {"margin": 0.05, "all methods": {"on_each_member's_sign": {"agree": 3, "disagree": 0}, "on_each_pair's_order": {"agree": 3, "disagree": 0}}, "r²SCAN against r²SCAN+rVV10": {"on_each_member's_sign": {"agree": 3, "disagree": 0}, "on_each_pair's_order": {"agree": 3, "disagree": 0}, "mean_difference": 0.427, "mean_absolute_difference_as_percent_of_the_mean_size": 11.6, "mean_absolute_difference_in_changes_between_members_as_percent_of_their_mean_size": 6.7}, "PBEsol against r²SCAN+rVV10": {"on_each_member's_sign": {"agree": 3, "disagree": 0}, "on_each_pair's_order": {"agree": 3, "disagree": 0}, "mean_difference": 0.0933, "mean_absolute_difference_as_percent_of_the_mean_size": 2.5, "mean_absolute_difference_in_changes_between_members_as_percent_of_their_mean_size": 8.4}, "LDA against r²SCAN+rVV10": {"on_each_member's_sign": {"agree": 3, "disagree": 0}, "on_each_pair's_order": {"agree": 3, "disagree": 0}, "mean_difference": -0.317, "mean_absolute_difference_as_percent_of_the_mean_size": 8.6, "mean_absolute_difference_in_changes_between_members_as_percent_of_their_mean_size": 10.9}, "HSE06 against r²SCAN+rVV10": {"on_each_member's_sign": {"agree": 3, "disagree": 0}, "on_each_pair's_order": {"agree": 3, "disagree": 0}, "mean_difference": 0.65, "mean_absolute_difference_as_percent_of_the_mean_size": 17.6, "mean_absolute_difference_in_changes_between_members_as_percent_of_their_mean_size": 10.9}}}, {"quantity": "the tetragonal phase's mean static permittivity", "methods_and_checks": ["DFT, for one domain at 0 K, from structures that the learned potential PET-MAD proposed. Each functional has its own relaxations. Against measurements, the static permittivity of stress-free cells in r²SCAN+rVV10 had errors of −31 to +145% (8 values) in HfO2 and its alloys and −11 to +27% (6 values) in ZrO2 and its alloys."], "members": [{"member": "F", "r²SCAN+rVV10": 54.8, "r²SCAN": 62.7, "PBEsol": 59.9, "LDA": 41.9, "HSE06": 57.7}, {"member": "Cl", "note": "In every method the tetragonal cell has distorted with the cell's own period, and only 31 to 66% of the Hf and Zr that could have eight bonds keep them. That can halve its permittivity. The tetragonal phase's ions don't respond linearly to fields of ±1 MV/cm in r²SCAN+rVV10, so its linear values may hold only for much smaller ones.", "r²SCAN+rVV10": 98.0, "r²SCAN": 63.1, "PBEsol": 86.6, "LDA": 50.7, "HSE06": 42.0}, {"member": "H", "r²SCAN+rVV10": 45.1, "r²SCAN": 51.4, "PBEsol": 47.6, "LDA": 38.7, "HSE06": 47.4}], "agreement": {"margin": 0.4, "all methods": {"on_each_member's_sign": {"agree": 3, "disagree": 0}, "on_each_pair's_order": {"agree": 1, "disagree": 2}}, "r²SCAN against r²SCAN+rVV10": {"on_each_member's_sign": {"agree": 3, "disagree": 0}, "on_each_pair's_order": {"agree": 2, "disagree": 0, "too_close_to_tell": 1}, "mean_difference": -6.9, "mean_absolute_difference_as_percent_of_the_mean_size": 24.8, "mean_absolute_difference_in_changes_between_members_as_percent_of_their_mean_size": 80.9}, "PBEsol against r²SCAN+rVV10": {"on_each_member's_sign": {"agree": 3, "disagree": 0}, "on_each_pair's_order": {"agree": 3, "disagree": 0}, "mean_difference": -1.27, "mean_absolute_difference_as_percent_of_the_mean_size": 9.6, "mean_absolute_difference_in_changes_between_members_as_percent_of_their_mean_size": 31.2}, "LDA against r²SCAN+rVV10": {"on_each_member's_sign": {"agree": 3, "disagree": 0}, "on_each_pair's_order": {"agree": 3, "disagree": 0}, "mean_difference": -22.2, "mean_absolute_difference_as_percent_of_the_mean_size": 33.7, "mean_absolute_difference_in_changes_between_members_as_percent_of_their_mean_size": 77.3}, "HSE06 against r²SCAN+rVV10": {"on_each_member's_sign": {"agree": 3, "disagree": 0}, "on_each_pair's_order": {"agree": 1, "disagree": 2}, "mean_difference": -16.9, "mean_absolute_difference_as_percent_of_the_mean_size": 30.9, "mean_absolute_difference_in_changes_between_members_as_percent_of_their_mean_size": 111.3}}}, {"quantity": "the monoclinic phase's mean static permittivity", "methods_and_checks": ["DFT, for one domain at 0 K, from structures that the learned potential PET-MAD proposed. Each functional has its own relaxations. Against measurements, the static permittivity of stress-free cells in r²SCAN+rVV10 had errors of −31 to +145% (8 values) in HfO2 and its alloys and −11 to +27% (6 values) in ZrO2 and its alloys."], "members": [{"member": "F", "r²SCAN+rVV10": 19.5, "r²SCAN": 19.9, "PBEsol": 20.4, "LDA": 19.2, "HSE06": 19.1}, {"member": "Cl", "r²SCAN+rVV10": 20.4, "r²SCAN": 20.8, "PBEsol": 21.3, "LDA": 20.0, "HSE06": 20.0}, {"member": "H", "r²SCAN+rVV10": 19.5, "r²SCAN": 19.9, "PBEsol": 20.3, "LDA": 19.2, "HSE06": 19.1}], "agreement": {"margin": 0.2, "all methods": {"on_each_member's_sign": {"agree": 3, "disagree": 0}, "on_each_pair's_order": {"agree": 2, "disagree": 0, "too_close_to_tell": 1}}, "r²SCAN against r²SCAN+rVV10": {"on_each_member's_sign": {"agree": 3, "disagree": 0}, "on_each_pair's_order": {"agree": 2, "disagree": 0, "too_close_to_tell": 1}, "mean_difference": 0.4, "mean_absolute_difference_as_percent_of_the_mean_size": 2.0, "mean_absolute_difference_in_changes_between_members_as_percent_of_their_mean_size": 0.0}, "PBEsol against r²SCAN+rVV10": {"on_each_member's_sign": {"agree": 3, "disagree": 0}, "on_each_pair's_order": {"agree": 2, "disagree": 0, "too_close_to_tell": 1}, "mean_difference": 0.867, "mean_absolute_difference_as_percent_of_the_mean_size": 4.4, "mean_absolute_difference_in_changes_between_members_as_percent_of_their_mean_size": 11.1}, "LDA against r²SCAN+rVV10": {"on_each_member's_sign": {"agree": 3, "disagree": 0}, "on_each_pair's_order": {"agree": 2, "disagree": 0, "too_close_to_tell": 1}, "mean_difference": -0.333, "mean_absolute_difference_as_percent_of_the_mean_size": 1.7, "mean_absolute_difference_in_changes_between_members_as_percent_of_their_mean_size": 11.1}, "HSE06 against r²SCAN+rVV10": {"on_each_member's_sign": {"agree": 3, "disagree": 0}, "on_each_pair's_order": {"agree": 2, "disagree": 0, "too_close_to_tell": 1}, "mean_difference": -0.4, "mean_absolute_difference_as_percent_of_the_mean_size": 2.0, "mean_absolute_difference_in_changes_between_members_as_percent_of_their_mean_size": 0.0}}}]}